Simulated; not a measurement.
{"series": "the reactions of one O vacancy (at O140, a vacancy of O) in a stack of HfO₂ on Si(001), by the reagent", "what_changes": "the reagent", "about": "These values are gathered from the members' own records, and the series may have further members that aren't given here. A pair of members is compared in the methods that have both. The methods disagree on it if two put it in opposite orders, each by more than any stated margin, and it's otherwise too close to tell if one is within that margin. Signs are counted likewise. A percentage is null where the mean size is within the margin. Agreement between methods doesn't show that they're right.", "quantities": [{"quantity": "the barrier from the start, in eV", "methods_and_checks": [{"for": ["H that leaves", "a proton that strips its H"], "about": "Plane-wave PAW DFT, with waves that fade out about a cutoff of 510 eV and end at 561, the one k-point (¼, ¼, ¼) and 0.01 eV of Gaussian smearing. A learned potential proposed each route, and r²SCAN and HSE06 each relaxed its ends and its elastic band, unless a member's note says otherwise. The other hybrids are single points on HSE06's path, and the other functionals on r²SCAN's. Each member has its own lowest route, so the partner atoms can differ, as well as what the series changes. A route has a start and an end. Each is this route's own local minimum, with the reactants or the products side by side, and their lowest form can lie well under it. Against 10 measured activation energies of H₂'s reaction with dangling bonds and of the H's loss, with zero-point terms, HSE06 was 0.35 eV off on average (16% of their size). That missed our marks, but beat predicting no change between like cases. The others' mean misses were: HISS 0.36 eV (17%), r²SCAN 0.39 eV (18%). At the Si and Ge of a channel, its barriers counted from H₂ in the gas were on average 0.33 eV too low (21%), and its energies to free an H atom 0.48 eV too high (18%). Some of the measured barriers count from H₂ dissolved in the oxide, which could move that first error by 0.1 eV (6%) either way. Those are all in Si, SiGe, SiC or SiO₂, and no other material's, passivant's or step's energy was checked."}, {"for": ["H₂"], "about": "Plane-wave PAW DFT, with waves that fade out about a cutoff of 510 eV and end at 561, the one k-point (¼, ¼, ¼) and 0.01 eV of Gaussian smearing. A learned potential proposed each route, and r²SCAN and HSE06 each relaxed its ends and its elastic band, unless a member's note says otherwise. The other hybrids are single points on HSE06's path, and the other functionals on r²SCAN's. Each member has its own lowest route, so the partner atoms can differ, as well as what the series changes. A route has a start and an end. Each is this route's own local minimum, with the reactants or the products side by side, and their lowest form can lie well under it. A site alone was relaxed once from the clean stack's structure, with no search for lower forms. Against 10 measured activation energies of H₂'s reaction with dangling bonds and of the H's loss, with zero-point terms, HSE06 was 0.35 eV off on average (16% of their size). That missed our marks, but beat predicting no change between like cases. The others' mean misses were: HISS 0.36 eV (17%), r²SCAN 0.39 eV (18%). At the Si and Ge of a channel, its barriers counted from H₂ in the gas were on average 0.33 eV too low (21%), and its energies to free an H atom 0.48 eV too high (18%). Some of the measured barriers count from H₂ dissolved in the oxide, which could move that first error by 0.1 eV (6%) either way. Those are all in Si, SiGe, SiC or SiO₂, and no other material's, passivant's or step's energy was checked."}], "members": [{"member": "H that leaves", "note": "The step is H in the O vacancy → the vacancy + H on a nearby anion, in a cell of charge +1.", "HSE06": 2.43, "HISS": 2.61, "r²SCAN": 2.45}, {"member": "H₂", "note": "The step is the O vacancy + H₂ → 2 H on its cations. In HSE06 and r²SCAN the start reacted as it relaxed, so it was relaxed again with Hf190–H239, Hf148–H238 and Hf171–H238 held apart, at about a learned potential's distance. It is no minimum, and energies that count from it depend on that distance. In HSE06 and r²SCAN the start's H₂ is stretched, so it is bound to the site and not free. In HSE06 and r²SCAN the program warned that the band's barrier is doubtful. In HSE06 and r²SCAN no point of the path is higher than its start, which stands for the top.", "HSE06": 0.0, "HISS": 0.0, "r²SCAN": 0.0, "r²SCAN+rVV10": 0.0, "RPBE": 0.0}, {"member": "a proton that strips its H", "note": "The step is H in the O vacancy + H on a nearby anion → the vacancy + H₂, in a cell of charge +2. In HSE06 and r²SCAN the end reacted as it relaxed, so it was relaxed again with Hf190–H238, Hf148–H238 and Hf171–H238 held apart, at about a learned potential's distance. It is no minimum, and energies that count from it depend on that distance. In HSE06 and r²SCAN the end's H₂ is stretched, so it is bound to the site and not free. In HSE06 and r²SCAN the program warned that the band's barrier is doubtful. In HSE06 and r²SCAN no point of the path is higher than its end, which stands for the top.", "HSE06": 1.1, "HISS": 1.18, "r²SCAN": 0.96}], "agreement": {"margin": 0.05, "all methods": {"on_each_member's_sign": {"agree": 2, "disagree": 0, "too_close_to_tell": 1}, "on_each_pair's_order": {"agree": 3, "disagree": 0}}, "HISS against HSE06": {"on_each_member's_sign": {"agree": 2, "disagree": 0, "too_close_to_tell": 1}, "on_each_pair's_order": {"agree": 3, "disagree": 0}, "mean_difference": 0.0867, "mean_absolute_difference_as_percent_of_the_mean_size": 7.4, "mean_absolute_difference_in_changes_between_members_as_percent_of_their_mean_size": 7.4}, "r²SCAN against HSE06": {"on_each_member's_sign": {"agree": 2, "disagree": 0, "too_close_to_tell": 1}, "on_each_pair's_order": {"agree": 3, "disagree": 0}, "mean_difference": -0.04, "mean_absolute_difference_as_percent_of_the_mean_size": 4.5, "mean_absolute_difference_in_changes_between_members_as_percent_of_their_mean_size": 6.6}}}, {"quantity": "the reverse barrier, in eV", "methods_and_checks": [{"for": ["H that leaves", "a proton that strips its H"], "about": "Plane-wave PAW DFT, with waves that fade out about a cutoff of 510 eV and end at 561, the one k-point (¼, ¼, ¼) and 0.01 eV of Gaussian smearing. A learned potential proposed each route, and r²SCAN and HSE06 each relaxed its ends and its elastic band, unless a member's note says otherwise. The other hybrids are single points on HSE06's path, and the other functionals on r²SCAN's. Each member has its own lowest route, so the partner atoms can differ, as well as what the series changes. A route has a start and an end. Each is this route's own local minimum, with the reactants or the products side by side, and their lowest form can lie well under it. Against 10 measured activation energies of H₂'s reaction with dangling bonds and of the H's loss, with zero-point terms, HSE06 was 0.35 eV off on average (16% of their size). That missed our marks, but beat predicting no change between like cases. The others' mean misses were: HISS 0.36 eV (17%), r²SCAN 0.39 eV (18%). At the Si and Ge of a channel, its barriers counted from H₂ in the gas were on average 0.33 eV too low (21%), and its energies to free an H atom 0.48 eV too high (18%). Some of the measured barriers count from H₂ dissolved in the oxide, which could move that first error by 0.1 eV (6%) either way. Those are all in Si, SiGe, SiC or SiO₂, and no other material's, passivant's or step's energy was checked."}, {"for": ["H₂"], "about": "Plane-wave PAW DFT, with waves that fade out about a cutoff of 510 eV and end at 561, the one k-point (¼, ¼, ¼) and 0.01 eV of Gaussian smearing. A learned potential proposed each route, and r²SCAN and HSE06 each relaxed its ends and its elastic band, unless a member's note says otherwise. The other hybrids are single points on HSE06's path, and the other functionals on r²SCAN's. Each member has its own lowest route, so the partner atoms can differ, as well as what the series changes. A route has a start and an end. Each is this route's own local minimum, with the reactants or the products side by side, and their lowest form can lie well under it. A site alone was relaxed once from the clean stack's structure, with no search for lower forms. Against 10 measured activation energies of H₂'s reaction with dangling bonds and of the H's loss, with zero-point terms, HSE06 was 0.35 eV off on average (16% of their size). That missed our marks, but beat predicting no change between like cases. The others' mean misses were: HISS 0.36 eV (17%), r²SCAN 0.39 eV (18%). At the Si and Ge of a channel, its barriers counted from H₂ in the gas were on average 0.33 eV too low (21%), and its energies to free an H atom 0.48 eV too high (18%). Some of the measured barriers count from H₂ dissolved in the oxide, which could move that first error by 0.1 eV (6%) either way. Those are all in Si, SiGe, SiC or SiO₂, and no other material's, passivant's or step's energy was checked."}], "members": [{"member": "H that leaves", "note": "The step is H in the O vacancy → the vacancy + H on a nearby anion, in a cell of charge +1.", "HSE06": 0.14, "HISS": 0.21, "r²SCAN": 0.06}, {"member": "H₂", "note": "The step is the O vacancy + H₂ → 2 H on its cations. In HSE06 and r²SCAN the start reacted as it relaxed, so it was relaxed again with Hf190–H239, Hf148–H238 and Hf171–H238 held apart, at about a learned potential's distance. It is no minimum, and energies that count from it depend on that distance. In HSE06 and r²SCAN the start's H₂ is stretched, so it is bound to the site and not free. In HSE06 and r²SCAN the program warned that the band's barrier is doubtful. In HSE06 and r²SCAN no point of the path is higher than its start, which stands for the top.", "HSE06": 2.01, "HISS": 2.2, "r²SCAN": 1.96, "r²SCAN+rVV10": 1.94, "RPBE": 1.77}, {"member": "a proton that strips its H", "note": "The step is H in the O vacancy + H on a nearby anion → the vacancy + H₂, in a cell of charge +2. In HSE06 and r²SCAN the end reacted as it relaxed, so it was relaxed again with Hf190–H238, Hf148–H238 and Hf171–H238 held apart, at about a learned potential's distance. It is no minimum, and energies that count from it depend on that distance. In HSE06 and r²SCAN the end's H₂ is stretched, so it is bound to the site and not free. In HSE06 and r²SCAN the program warned that the band's barrier is doubtful. In HSE06 and r²SCAN no point of the path is higher than its end, which stands for the top.", "HSE06": 0.0, "HISS": 0.0, "r²SCAN": 0.0}], "agreement": {"margin": 0.05, "all methods": {"on_each_member's_sign": {"agree": 2, "disagree": 0, "too_close_to_tell": 1}, "on_each_pair's_order": {"agree": 3, "disagree": 0}}, "HISS against HSE06": {"on_each_member's_sign": {"agree": 2, "disagree": 0, "too_close_to_tell": 1}, "on_each_pair's_order": {"agree": 3, "disagree": 0}, "mean_difference": 0.0867, "mean_absolute_difference_as_percent_of_the_mean_size": 12.1, "mean_absolute_difference_in_changes_between_members_as_percent_of_their_mean_size": 9.5}, "r²SCAN against HSE06": {"on_each_member's_sign": {"agree": 2, "disagree": 0, "too_close_to_tell": 1}, "on_each_pair's_order": {"agree": 3, "disagree": 0}, "mean_difference": -0.0433, "mean_absolute_difference_as_percent_of_the_mean_size": 6.0, "mean_absolute_difference_in_changes_between_members_as_percent_of_their_mean_size": 4.0}}}, {"quantity": "the reaction energy, in eV", "methods_and_checks": [{"for": ["H that leaves", "a proton that strips its H"], "about": "Plane-wave PAW DFT, with waves that fade out about a cutoff of 510 eV and end at 561, the one k-point (¼, ¼, ¼) and 0.01 eV of Gaussian smearing. A learned potential proposed each route, and r²SCAN and HSE06 each relaxed its ends and its elastic band, unless a member's note says otherwise. The other hybrids are single points on HSE06's path, and the other functionals on r²SCAN's. Each member has its own lowest route, so the partner atoms can differ, as well as what the series changes. A route has a start and an end. Each is this route's own local minimum, with the reactants or the products side by side, and their lowest form can lie well under it. Against 10 measured activation energies of H₂'s reaction with dangling bonds and of the H's loss, with zero-point terms, HSE06 was 0.35 eV off on average (16% of their size). That missed our marks, but beat predicting no change between like cases. The others' mean misses were: HISS 0.36 eV (17%), r²SCAN 0.39 eV (18%). At the Si and Ge of a channel, its barriers counted from H₂ in the gas were on average 0.33 eV too low (21%), and its energies to free an H atom 0.48 eV too high (18%). Some of the measured barriers count from H₂ dissolved in the oxide, which could move that first error by 0.1 eV (6%) either way. Those are all in Si, SiGe, SiC or SiO₂, and no other material's, passivant's or step's energy was checked."}, {"for": ["H₂"], "about": "Plane-wave PAW DFT, with waves that fade out about a cutoff of 510 eV and end at 561, the one k-point (¼, ¼, ¼) and 0.01 eV of Gaussian smearing. A learned potential proposed each route, and r²SCAN and HSE06 each relaxed its ends and its elastic band, unless a member's note says otherwise. The other hybrids are single points on HSE06's path, and the other functionals on r²SCAN's. Each member has its own lowest route, so the partner atoms can differ, as well as what the series changes. A route has a start and an end. Each is this route's own local minimum, with the reactants or the products side by side, and their lowest form can lie well under it. A site alone was relaxed once from the clean stack's structure, with no search for lower forms. Against 10 measured activation energies of H₂'s reaction with dangling bonds and of the H's loss, with zero-point terms, HSE06 was 0.35 eV off on average (16% of their size). That missed our marks, but beat predicting no change between like cases. The others' mean misses were: HISS 0.36 eV (17%), r²SCAN 0.39 eV (18%). At the Si and Ge of a channel, its barriers counted from H₂ in the gas were on average 0.33 eV too low (21%), and its energies to free an H atom 0.48 eV too high (18%). Some of the measured barriers count from H₂ dissolved in the oxide, which could move that first error by 0.1 eV (6%) either way. Those are all in Si, SiGe, SiC or SiO₂, and no other material's, passivant's or step's energy was checked."}], "members": [{"member": "H that leaves", "note": "The step is H in the O vacancy → the vacancy + H on a nearby anion, in a cell of charge +1.", "HSE06": 2.29, "HISS": 2.4, "r²SCAN": 2.39}, {"member": "H₂", "note": "The step is the O vacancy + H₂ → 2 H on its cations. In HSE06 and r²SCAN the start reacted as it relaxed, so it was relaxed again with Hf190–H239, Hf148–H238 and Hf171–H238 held apart, at about a learned potential's distance. It is no minimum, and energies that count from it depend on that distance. In HSE06 and r²SCAN the start's H₂ is stretched, so it is bound to the site and not free. In HSE06 and r²SCAN the program warned that the band's barrier is doubtful. In HSE06 and r²SCAN no point of the path is higher than its start, which stands for the top.", "HSE06": -2.01, "HISS": -2.2, "r²SCAN": -1.96, "r²SCAN+rVV10": -1.94, "RPBE": -1.77}, {"member": "a proton that strips its H", "note": "The step is H in the O vacancy + H on a nearby anion → the vacancy + H₂, in a cell of charge +2. In HSE06 and r²SCAN the end reacted as it relaxed, so it was relaxed again with Hf190–H238, Hf148–H238 and Hf171–H238 held apart, at about a learned potential's distance. It is no minimum, and energies that count from it depend on that distance. In HSE06 and r²SCAN the end's H₂ is stretched, so it is bound to the site and not free. In HSE06 and r²SCAN the program warned that the band's barrier is doubtful. In HSE06 and r²SCAN no point of the path is higher than its end, which stands for the top.", "HSE06": 1.1, "HISS": 1.18, "r²SCAN": 0.96}], "agreement": {"margin": 0.05, "all methods": {"on_each_member's_sign": {"agree": 3, "disagree": 0}, "on_each_pair's_order": {"agree": 3, "disagree": 0}}, "HISS against HSE06": {"on_each_member's_sign": {"agree": 3, "disagree": 0}, "on_each_pair's_order": {"agree": 3, "disagree": 0}, "mean_difference": 0.0, "mean_absolute_difference_as_percent_of_the_mean_size": 7.0, "mean_absolute_difference_in_changes_between_members_as_percent_of_their_mean_size": 7.0}, "r²SCAN against HSE06": {"on_each_member's_sign": {"agree": 3, "disagree": 0}, "on_each_pair's_order": {"agree": 3, "disagree": 0}, "mean_difference": 0.00333, "mean_absolute_difference_as_percent_of_the_mean_size": 5.4, "mean_absolute_difference_in_changes_between_members_as_percent_of_their_mean_size": 5.6}}}]}